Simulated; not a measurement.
{"property": "adsorption energy", "adsorbate": "O", "adsorbate_name": "oxygen atom", "adsorbate_formula": "O", "surface": "bare amorphous HfO₂", "series": ["Adsorption of single atoms on bare amorphous HfO₂, changing the element", "Adsorption of OHx on bare amorphous HfO₂, changing the number of H", "Adsorption of O on bare HfO₂, changing its form and face", "Adsorption of O on amorphous HfO₂, changing how the surface is ended"], "definition": "The energy of the slab with one adsorbate, less those of the relaxed clean slab and the free adsorbate, so that a negative one means binding. It has no zero-point, thermal or spin–orbit term.", "method": "Plane-wave PAW DFT, with a dipole correction and Gaussian smearing of 0.01 eV, extrapolated to none. r²SCAN+rVV10 relaxed the slabs at a cutoff of 570 eV with the Γ point. rev-vdW-DF2, RPBE-D3, HSE06-D3 and ωB97M-V are self-consistent single points on those structures, at 510 eV (570 for ωB97M-V). D3 is the dftd3 library's, with zero damping for RPBE and Becke–Johnson damping for HSE06. The free adsorbate is in a box, at Γ. The DFT code's cutoffs are the middle of a smooth edge, and its single points have its search for lower electronic states. The slab's runs have no spin, and that with the adsorbate was tested for a magnetic state.", "slab": "The slab was cut from a glass that the learned potential PET-MAD-S 1.6 quenched from the melt, and that r²SCAN+rVV10 relaxed to zero stress. Its lower part is held, and carries three split water molecules. That potential placed the water, and annealed the slab, and r²SCAN+rVV10 then chose among several forms. Its cell has 59 O, 28 Hf and 6 H, and one adsorbate on one side, which is 0.84 per nm².", "search": "The learned potential PET-MAD with D3 proposed poses from 64 starts and 8 further moves. DFT took a few steps in 20 trials, starting with 0 or 2 unpaired electrons, and went on to relax 4. The search didn't look for reactions with the surface or for sites beneath it, which may lie lower. Starts were put in contact, so a barrier may lie between the gas and a structure here.", "known_errors": "Against 25 measured energies of small molecules on bare MgO, TiO₂ and ZnO, r²SCAN+rVV10 passed our check. It missed them by 0.12 eV on average (20% of their mean), always binding too strongly, and changes between like cases by 0.08 eV (23%). The other methods' errors in the energies were 9% in rev-vdW-DF2, 17% in RPBE-D3, 24% in HSE06-D3 and 19% in ωB97M-V. None of those adsorbates was a radical or a reactive fragment, so this case counts as unchecked. In 76 adsorptions of molecules on silicon and, less often, its oxide and nitride, mostly weak ones, the mean differences from our values corrected to CCSD(T) were 8% (0.05 eV) for r²SCAN+rVV10, 10% for rev-vdW-DF2, 12% for ωB97M-V, 15% for RPBE-D3 and 17% for HSE06-D3. In 70 random cases, two searches that were at least as thorough as this one differed by over 0.05 eV in five (by up to 1.2 eV, or about 50%), and in a sixth only one of them found a minimum with the molecule whole. So a lower structure is missed in a few per cent or more. In 25 cases, 1.3 to 2 times the area moved the energy by 0.02 eV on average (1%), and 0.19 at most. In 27 cases on nine crystalline faces, a slab half as thick again moved it by 0.01 eV on average (1%) and 0.08 at most, but on rutile TiO₂(110) the thickness moved it by up to 0.3 eV (12%). ", "notes": ["This is one patch of 1.2 nm² of one glass, whose sites differ from each other and from other patches'."], "adsorption_energy_eV": {"r²SCAN+rVV10": -2.85, "rev-vdW-DF2": -3.08, "RPBE-D3": -2.53, "HSE06-D3": -2.61, "ωB97M-V": -2.73}, "the_same_from_half_of_O2_eV": {"r²SCAN+rVV10": -0.01, "rev-vdW-DF2": 0.01, "RPBE-D3": 0.37, "HSE06-D3": 0.1, "ωB97M-V": -0.06}, "in_r²SCAN+rVV10": {"geometry": {"about": "A bond here is a distance within 0.4 Å of the sum of two covalent radii, or 0.3 Å with H.", "binding": "It is bonded to 2 Hf and 1 O of the surface.", "bonds_to_the_surface": {"adsorbate O to surface Hf (which had bonds to 6 O)": {"ang": [2.18], "bond_index_ICOBI": [0.53]}, "adsorbate O to surface Hf (which had bonds to 5 O)": {"ang": [2.33], "bond_index_ICOBI": [0.27]}, "adsorbate O to surface O (which had bonds to 2 Hf)": {"ang": [1.48], "bond_index_ICOBI": [0.95]}}, "height_of_its_lowest_O_over_the_outermost_O_ang": -0.24, "largest_move_in_the_slab_but_for_H_ang": {"O": 0.29}, "shortest_distance_to_its_periodic_images_ang": 10.82}, "parts_of_the_energy_eV": {"straining_the_slab": 0.93, "joining_the_two_in_those_shapes": -3.78}, "rVV10's_term_within_the_whole_eV": -0.12, "bader_charges_e": {"net_on_the_adsorbate's_atoms": -0.67, "at_its_closest_bonds_before_and_after": {"surface Hf (which had bonds to 6 O)": [2.65, 2.67], "surface Hf (which had bonds to 5 O)": [2.66, 2.67], "surface O (which had bonds to 2 Hf)": [-1.3, -0.73]}}, "shift_of_the_vacuum_level_on_adsorption_eV": -0.02, "moments_muB": {"free_adsorbate": 2.0, "clean_slab": 0.0, "slab_with_the_adsorbate": 0.0, "of_which_on_the_adsorbate_by_hirshfeld": 0.0}, "vibrations": {"about": "Harmonic and unscaled. The slab is fixed but for atoms bonded to the adsorbate (unless 6.5 or more times as heavy as their partner), so some modes are partly the slab's. The zero-point change is with all of it fixed. The adsorbed list has only modes with over 12% of their kinetic energy on the adsorbate. Modes against the surface are rough, and those under 100 cm⁻¹ aren't listed.", "adsorbed_per_cm": [893], "change_of_zero_point_energy_on_adsorption_eV": 0.08}, "other_relaxed_structures": [{"binding": "It is bonded to 2 Hf and 1 O of the surface.", "closest_bonds": ["adsorbate O to surface Hf (which had bonds to 6 O), 2.23 Å", "adsorbate O to surface Hf (which had bonds to 6 O), 2.25 Å"], "energy_from_the_same_zero_eV": -2.8}], "structure": {"about": "In Å, from the slab's nearest atom, with z along the outward normal.", "cell_ang": [[11.045, 0.0, 0.0], [-0.301, 10.819, 0.0], [0.0, 0.0, 28.0]], "adsorbate": ["O -1.37 -0.51 -0.24"], "nearest_atoms_of_the_slab": ["O 0.00 0.00 0.00", "Hf -2.46 0.10 -2.02", "Hf 0.35 -1.93 -0.93", "O -0.57 -0.05 -2.61", "O -2.88 -1.90 -2.12", "O -0.96 -3.38 -0.59", "Hf 0.72 1.30 -1.52", "O -0.88 2.45 -1.66", "O -3.44 1.87 -1.39", "O -0.02 -2.67 -2.73", "O 1.89 -0.45 -1.91", "Hf -1.77 -3.77 -2.34"]}}, "orbital_levels_from_the_vacuum_eV": {"about": "A thin slab's edges differ from a thick crystal's, and may be those of either face. An empty level within 1.2 eV of the vacuum is left out.", "r²SCAN+rVV10": {"clean_slab_over_the_whole_zone": {"highest_filled": -7.07, "lowest_empty": -2.8}, "free_adsorbate": {"highest_filled": -7.89, "lowest_empty": -5.43}, "with_the_adsorbate_on_the_mesh": {"highest_filled": -7.03, "lowest_empty": -2.79, "shares_of_those_on_the_adsorbate": [0.12, 0.19]}}, "HSE06": {"clean_slab_over_the_whole_zone": {"highest_filled": -7.76, "lowest_empty": -2.43}, "free_adsorbate": {"highest_filled": -9.06, "lowest_empty": -4.72}, "with_the_adsorbate_on_the_mesh": {"highest_filled": -7.74, "lowest_empty": -2.37, "shares_of_those_on_the_adsorbate": [0.03, 0.01]}}}, "runs_below": "They are those on the slab with its adsorbate, and any that ran out of memory. The references' had like inputs, and are left out with their warnings. The first steps were stopped after six on purpose, which the DFT code can call a failure.", "run_times": ["search for poses with the learned potential PET-MAD-S 1.6.0 and D3 (94 atoms): 885 s on 16 vCPUs (AMD EPYC).", "r²SCAN+rVV10 first steps from several poses in the DFT code, 5 runs (94 atoms): 450 to 717 s each on 8 vCPUs (AMD EPYC).", "r²SCAN+rVV10 relaxation, 4 runs (94 atoms): 106 to 298 s each on 8 vCPUs (AMD EPYC).", "r²SCAN+rVV10 forces at displaced structures, for vibrations, in the DFT code (94 atoms): 643 s on 8 vCPUs (AMD EPYC).", "r²SCAN+rVV10 single point, 2 runs (94 atoms): 231 to 366 s each on 8 vCPUs (AMD EPYC).", "rev-vdW-DF2 and RPBE single points (94 atoms): 75 s on 8 vCPUs (AMD EPYC).", "HSE06 single point (94 atoms): 14 s on one H200.", "ωB97M-V single point (94 atoms): 34 s on one H200."]}